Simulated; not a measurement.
{"formula": "Th2S3", "space_group": "Pnma", "property": "relaxed structure and ground state", "method": {"name": "OFR2", "program": "VASP 6.6.1", "in_general": "The crystal is relaxed with density functional theory in VASP, a plane-wave PAW code, using OFR2, a meta-GGA functional that takes the density's Laplacian in place of the orbitals' kinetic energy, with spin. DFT starts from a learned potential's guess (PET-MAD or PET-OMat) where that lies near the starting structure, and from the starting structure too where the guess goes far. A few collinear magnetic orders are tried wherever a moment survives, and the relaxation keeps the starting symmetry unless such an order lowers it. All this is at 0 K, for perfectly ordered crystals, without zero-point energy, spin–orbit coupling, a Hubbard U or long-range dispersion forces. VASP gives the energies, forces and stresses, and our own optimiser moves the atoms and the cell, with the stress corrected for the finite cutoff. In our tests 14 of 17 magnets with up to four atoms gave a result, for 4 to 38 core-hours each, and most larger ones hadn't after three hours on 16 CPUs. Its stress missed its energy's slope by enough to move the volumes of elemental H, Mn and Fe by 4 to 5%, and its forces on Zr were noisy by up to 0.08 eV/Å. Two elements that it doesn't take here converged in it to energies that seem too low by over 0.1 eV per atom, and a compound could do the same.", "caveats": ["In our tests this functional took one or more elements, which it isn't run on, to energies that seem too low by over 0.1 eV per atom. A compound could do the same."]}, "notes": ["Thorium has no stable isotope, so this crystal is radioactive."], "values": {"volume_Å3_per_atom": 22.78, "density_g_per_cm3": 8.17, "formation_energy_eV_per_atom": -2.104, "band_gap_eV": 0.0, "magnetic_order": "none"}, "structure": {"cell": {"a": 10.798, "b": 3.903, "c": 10.811}, "sites": [["Th", "4c", 0.0167, 0.25, 0.1843], ["Th", "4c", 0.1951, 0.25, 0.5138], ["S", "4c", 0.1248, 0.25, 0.9443], ["S", "4c", 0.279, 0.25, 0.2045], ["S", "4c", 0.4475, 0.25, 0.8766]], "relaxed_in": "OFR2", "starting_structure": "a calculated one from the Materials Project", "before_relaxation": {"space_group": "Pnma", "cell": {"a": 10.877, "b": 3.933, "c": 10.972}, "sites": [["Th", "4c", 0.0184, 0.25, 0.1841], ["Th", "4c", 0.1953, 0.25, 0.5145], ["S", "4c", 0.1241, 0.25, 0.9446], ["S", "4c", 0.2811, 0.25, 0.2023], ["S", "4c", 0.4469, 0.25, 0.8764]]}}, "notes_on_the_results": {"notes": ["Relaxed Th₂S₃: space group Pnma, 20 atoms in the primitive cell, 22.78 Å³ per atom, 8.17 g/cm³", "Neighbours: Th1 has 7 S (1 at 2.83, 4 at 2.84 and 2 at 2.88 Å) and 2 Th at 3.90 Å. Th2 has 8 S (7 at 2.85 to 2.92 and 1 at 3.46 Å). S1 has 5 Th (3 at 2.84 and 2 at 2.85 Å). S2 has 5 Th (4 at 2.83 to 2.85 and 1 at 3.46 Å). S3 has 5 Th (2 at 2.88, 2 at 2.89 and 1 at 2.92 Å).", "Formation energy: −2.104 eV per atom, from fcc Th (space group Fm-3m) and orthorhombic S₈ (space group Fddd).", "Magnetism: no moments. No lower state came from starting with parallel spins. The first, coarse run had moments, which died in the relaxation.", "Band gap (OFR2): none, so it is a metal. The density of states at the Fermi level, averaged over about 0.1 eV, is 0.61 per eV per atom."]}, "run_times": {"this_calculation": ["VASP, OFR2 single point (20 atoms, 12 k-points, spin-polarised, light settings): 25 min on 4 vCPUs (AMD EPYC).", "VASP, OFR2 single point, 3 runs (20 atoms): from 3.7 min (72 k-points, light settings) to 11 min (108 k-points) on 16 vCPUs (AMD EPYC), summing to 22 min.", "The learned potential PET-OMat, finite-difference Hessian to precondition DFT's relaxation, 3 runs (20 atoms): 10 to 12 s each on 4 vCPUs, summing to 33 s.", "VASP, OFR2 relaxation, 2 runs (20 atoms): 19 min (108 k-points, 3 steps) and 1.9 h (40 k-points, spin-polarised, 5 steps) on 16 vCPUs (AMD EPYC).", "VASP, OFR2 relaxation, with its SCF unconverged, 2 runs (20 atoms, 40 k-points, spin-polarised): 1.9 h each on 16 vCPUs (AMD EPYC).", "VASP, check of an input that wasn't run, unfinished: 2 s on 16 vCPUs (AMD EPYC).", "VASP, OFR2 single point with band energies (20 atoms, 108 k-points, bands at 87 k-points): 15 min on 16 vCPUs (AMD EPYC).", "Together these used 108 vCPU-hours."]}}